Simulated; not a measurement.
{"property": "adsorption energy", "adsorbate": "SF6", "adsorbate_name": "sulfur hexafluoride", "adsorbate_formula": "F6S", "surface": "Ir(111), with a quarter layer of O in fcc hollows (2×2)", "series": ["Adsorption of fluorinating gases on Ir(111), with a quarter layer of O in fcc hollows (2×2), changing the gas", "Adsorption of compounds of S on Ir(111), with a quarter layer of O in fcc hollows (2×2), changing the ligands", "Adsorption of the compounds MF6 on Ir(111), with a quarter layer of O in fcc hollows (2×2), changing the central atom M", "Adsorption of SF6 on metals with adsorbed O, changing the metal, with its usual cover of O"], "definition": "The energy of the slab with one adsorbate, less those of the relaxed clean slab and the free adsorbate, so that a negative one means binding. It has no zero-point, thermal or spin–orbit term.", "method": "Plane-wave PAW DFT, with a dipole correction and Gaussian smearing of 0.2 eV, extrapolated to none. r²SCAN+rVV10 relaxed the slabs at a cutoff of 570 eV with a shifted 2×2 mesh, and their energies are single points with a shifted 3×3 mesh. rev-vdW-DF2 and vdW-DF2 each relaxed the lowest structure and its references again, with no search of its own (so a looser form may be lower in it) and with the slab scaled to its own lattice, at 510 eV (570 for vdW-DF2). The free adsorbate is in a box, at Γ with 0.01 eV of smearing. The DFT code's cutoffs are the middle of a smooth edge, and its single points have its search for lower electronic states. The slab's runs have no spin.", "slab": "The slab was cut from the bulk crystal, with 4 atomic layers. The lowest 2 are held at the bulk's places. Its cell has 64 Ir and 4 O, and one adsorbate on one side, which is 0.98 per nm².", "search": "The learned potential PET-MAD with D3 and another learned potential proposed poses from 240 starts and 48 further moves. DFT took a few steps in 10 trials, and went on to relax 4. The search was for the whole molecule, and didn't look for its reactions, whose products may lie much lower. Starts were put in contact, so a barrier may lie between the gas and a structure here.", "known_errors": "This sort of face wasn't checked against measurements. On others r²SCAN+rVV10 mostly bound small adsorbates too strongly, with mean errors of 23% for atoms, radicals and CO on bare metals, 31% for other molecules there and 41% on bare conducting compounds. Against the RPA on its own structures, on Cu, Ru, Mo and TiN, r²SCAN+rVV10 bound molecules more strongly by 0.42 eV on average (44%, in 38 cases), and atoms and radicals by 0.45 eV (12%, in 17). rev-vdW-DF2 did so by 21% and 13%. In 70 random cases, two searches that were at least as thorough as this one differed by over 0.05 eV in five (by up to 1.2 eV, or about 50%), and in a sixth only one of them found a minimum with the molecule whole. So a lower structure is missed in a few per cent or more. In 25 cases, 1.3 to 2 times the area moved the energy by 0.02 eV on average (1%), and 0.19 at most. On ten metallic faces two more held layers moved CO's and O's energies by 0.06 eV on average (2%), and by 0.13 at most. ", "adsorption_energy_eV": {"r²SCAN+rVV10": -0.36, "rev-vdW-DF2": -0.24, "vdW-DF2": -0.27}, "agreement": "The 3 functionals agree on the sign. They span 0.12 eV, or 33% of r²SCAN+rVV10's value.", "in_r²SCAN+rVV10": {"geometry": {"about": "A bond here is a distance within 0.4 Å of the sum of two covalent radii, or 0.3 Å with H.", "binding": "No atom of it is within bonding distance of the surface, and it has no ordinary hydrogen bond.", "pair_that_comes_nearest_to_a_bond_ang": {"adsorbate F to surface Ir": 3.03}, "height_of_its_lowest_F_over_the_outermost_O_ang": 1.69, "its_most_changed_bonds_free_and_adsorbed_ang": {"S–F": [[1.574, 1.586], [1.574, 1.57], [1.574, 1.571], [1.574, 1.572]]}, "largest_move_in_the_slab_but_for_H_ang": {"O": 0.01}, "shortest_distance_to_its_periodic_images_ang": 8.49}, "parts_of_the_energy_eV": {"straining_the_slab": 0.0, "straining_the_adsorbate": 0.0, "joining_the_two_in_those_shapes": -0.36}, "rVV10's_term_within_the_whole_eV": -0.29, "bader_charges_e": {"net_on_the_adsorbate's_atoms": -0.03}, "dipole_of_the_free_adsorbate_debye": 0.0, "work_function_clean_and_covered_eV": [5.76, 5.6], "d_band_centre_of_the_clean_site_from_the_fermi_level_eV": {"Ir": -2.27}, "structure": {"about": "In Å, from the slab's nearest atom, with z along the outward normal.", "cell_ang": [[10.844, 0.0, 0.0], [-5.422, 9.391, 0.0], [0.0, 0.0, 29.0]], "adsorbate": ["S 0.05 -0.40 4.14", "F -1.07 -1.23 3.40", "F -1.06 0.42 4.89", "F 0.03 0.66 2.96", "F 0.06 -1.46 5.30", "F 1.15 -1.23 3.37", "F 1.17 0.42 4.86"], "nearest_atoms_of_the_slab": ["Ir 0.00 0.00 0.00", "O 0.00 -3.13 1.27", "O 2.70 1.56 1.27", "O -2.71 1.56 1.27", "Ir 1.41 -2.31 0.07", "Ir -1.42 -2.31 0.07", "Ir 1.29 2.39 0.07", "Ir -1.30 2.38 0.07", "Ir 2.71 -0.07 0.07", "Ir -2.71 -0.07 0.07"]}}, "as_the_other_functionals_relaxed_it": {"rev-vdW-DF2": {"lattice_longer_by_percent": 0.6, "distance_from_its_F_to_Ir_ang": 3.25}, "vdW-DF2": {"lattice_longer_by_percent": 4.0, "distance_from_its_F_to_Ir_ang": 3.18}}, "orbital_levels_from_the_vacuum_eV": {"about": "An empty level within 1.2 eV of the vacuum is left out.", "r²SCAN+rVV10": {"free_adsorbate": {"highest_filled": -10.69, "lowest_empty": -2.46}}}, "runs_below": "They are those on the slab with its adsorbate, and any that ran out of memory. The references' had like inputs, and are left out with their warnings. The first steps were stopped after six on purpose, which the DFT code can call a failure.", "run_times": ["relaxations with a learned potential, and not DFT (75 atoms): 12 s on one shared H100.", "search for poses with the learned potential PET-MAD-S 1.6.0 and D3 (75 atoms): 1,145 s on 16 vCPUs (AMD EPYC).", "r²SCAN+rVV10 first steps from several poses in the DFT code, 3 runs (75 atoms): 605 to 2,835 s each on 8 vCPUs (Intel Xeon).", "r²SCAN+rVV10 relaxation, 4 runs (75 atoms): 89 to 216 s each on 8 vCPUs (AMD EPYC, Intel Xeon).", "r²SCAN+rVV10 single point, 4 runs (75 atoms): 334 to 865 s each on 8 vCPUs (AMD EPYC, Intel Xeon).", "rev-vdW-DF2 relaxation (75 atoms): 293 s on 8 vCPUs (AMD EPYC).", "rev-vdW-DF2 single point (75 atoms): 183 s on 8 vCPUs (AMD EPYC).", "vdW-DF2 relaxation (75 atoms): 666 s on 8 vCPUs (AMD EPYC).", "vdW-DF2 single point (75 atoms): 74 s on 16 vCPUs (AMD EPYC)."]}